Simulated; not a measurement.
{"formula": "Cs2KMnF6", "space_group": "I4/mmm", "property": "relaxed structure and ground state", "method": {"name": "LDA", "program": "dft", "in_general": "The crystal is relaxed with density functional theory in a plane-wave PAW code, using LDA, the local density approximation, with spin. DFT starts from a learned potential's guess (PET-MAD or PET-OMat) where that lies near the starting structure, and from the starting structure too where the guess goes far. A few collinear magnetic orders are tried wherever a moment survives, and the relaxation keeps the starting symmetry unless such an order lowers it. All this is at 0 K, for perfectly ordered crystals, without zero-point energy, spin–orbit coupling, a Hubbard U or long-range dispersion forces.", "caveats": ["Its PAW files were made for PBE, and in tests two programs' LDA formation energies typically differed by 0.01 eV per atom, and by 0.02 in oxides."]}, "structure": {"cell": {"a": 6.103, "c": 9.089}, "sites": [["Cs", "4d", 0, 0.5, 0.25], ["K", "2a", 0, 0, 0], ["Mn", "2b", 0, 0, 0.5], ["F", "4e", 0, 0, 0.2719], ["F", "8h", 0.2868, 0.2868, 0]], "relaxed_in": "LDA", "starting_structure": "a calculated one from the Materials Project", "before_relaxation": {"space_group": "Fm-3m", "cell": {"a": 9.218}, "sites": [["Cs", "8c", 0.25, 0.25, 0.25], ["K", "4a", 0, 0, 0], ["Mn", "4b", 0.5, 0.5, 0.5], ["F", "24e", 0.2842, 0, 0]]}}, "values": {"volume_Å3_per_atom": 16.93, "density_g_per_cm3": 4.65, "formation_energy_eV_per_atom": -2.884, "band_gap_eV": 0.47, "least_direct_gap_eV": 0.5, "magnetic_order": "ferromagnetic", "net_spin_moment_μB_per_formula_unit": 4.0, "largest_atomic_spin_moment_μB": 3.1}, "notes_on_the_results": {"notes": ["Relaxed Cs₂KMnF₆: space group I4/mmm, 10 atoms in the primitive cell, 16.93 Å³ per atom, 4.65 g/cm³", "The crystal began in space group Fm-3m with 10 atoms in the primitive cell, and lost some of that symmetry.", "Neighbours: Cs has 12 F (4 at 3.06 and 8 at 3.15 Å) [CsF₁₂ cuboctahedron]. K has 6 F (2 at 2.47 and 4 at 2.48 Å) [KF₆ octahedron]. Mn has 6 F (4 at 1.84 and 2 at 2.07 Å) [MnF₆ octahedron, uneven bonds]. F1 has 1 Mn at 2.07 Å, 1 K at 2.47 Å and 4 Cs at 3.06 Å. F2 has 1 Mn at 1.84 Å, 1 K at 2.48 Å and 4 Cs at 3.15 Å. The shortest Cs–K distance is 3.80 Å and Cs–Mn 3.80 Å.", "Formation energy: −2.884 eV per atom, from bcc Cs (space group Im-3m), bcc K (space group Im-3m), α-Mn (space group I-43m) and F₂ molecules.", "Magnetism: undecided, since the lowest states are too close to rank with confidence. One has opposed spins and no net moment, and the results here are for another, which is ferromagnetic, with a net moment of 4.00 μB per formula unit (μ₀M = 0.275 T). The moments within atomic spheres, whose radii are about 0.4 of each atom's shortest bond and so grow with it, are Mn 3.10, F1 0.08, F2 0.03 μB.", "No state is clearly lower than this one, of those found from 11 collinear starts. On one structure close to the final one, rougher runs with fewer k-points give the states these energies in meV per Mn, by the share of Mn–Mn pairs that are opposed: all at 6.10 Å and half at 6.27 Å, −0.3; none at 6.10 Å and all at 6.27 Å, −0.1; parallel, 0. With each relaxed and with the full k-points, the best other state lies 0.3 meV per Mn lower. That is within these runs' error, and here parallel spins are shown.", "The starting symmetry leaves electrons in a partly filled degenerate level, so strains that split it were tried too, and led to this state.", "Parallel spins gain 110 meV per Mn on leaving the crystal's symmetry, under which the electrons share a degenerate level's orbitals equally. That comes from filling some of those orbitals rather than others, together with the distortion, and mostly from the filling if the atoms hardly move.", "Band gap (LDA): 0.47 eV, indirect, from the zone-boundary point k = (0.5, 0, 0.5) to the zone-boundary point k = (0.5, 0.5, 0.5). Both edges belong to the majority spin. The least direct gap within one spin is 0.50 eV, at the zone-boundary point k = (0.5, 0.5, 0.5). Here k is in the reciprocal axes of the conventional cell."]}, "run_times": {"this_calculation": ["The learned potential PET-OMat, first guess at the structure, which DFT may not use (10 atoms): 10 s on 4 vCPUs (Intel Xeon).", "LDA single point, 18 runs (spin-polarised): from 3 s (10 atoms, 4×4×4 k-mesh) to 23 s (20 atoms, 108 k-points) on 4 vCPUs, summing to 2.1 min.", "LDA single point, 2 runs (spin-polarised): 7 s (20 atoms, 256 k-points) and 28 s (40 atoms, 64 k-points, light settings) on 16 vCPUs.", "LDA relaxation (10 atoms, 6×6×6 k-mesh, spin-polarised, 5 steps): 6 s on 4 vCPUs (AMD EPYC).", "LDA relaxation (10 atoms, 6×6×6 k-mesh, spin-polarised, 9 steps): 9 s on 16 vCPUs (AMD EPYC).", "LDA single point with band energies (10 atoms, 6×6×6 k-mesh, bands at 95 k-points, spin-polarised): 7 s on 16 vCPUs (AMD EPYC).", "LDA single point with band energies, 2 runs (10 atoms, 6×6×6 k-mesh, spin-polarised): 6 s (bands at 20 k-points) and 8 s (bands at 30 k-points) on 4 vCPUs (AMD EPYC).", "Together these used 24 vCPU-minutes."]}}